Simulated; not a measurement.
{"formula": "Sc11Fe4In9", "space_group": "Cmmm", "property": "magnetic ground state among collinear orders", "method": {"name": "r²SCAN", "program": "dft", "known_error": "On metals of V to Ni other than oxides and halides in our tests, it told rightly whether a magnet has a net moment or is an antiferromagnet in 82 of 96, made strong magnets' net moments 14% too large on average, and gave moments to 13 of 22 that have no magnetic order. Its competing phases and elements may have used any of our builds. Put on one zero, their energies agreed within 0.13 meV per atom in nine of ten, but about one magnetic run in fifty ended in another state."}, "notes": ["The moments are spins alone, and a site's is that within a sphere whose radius is about 0.4 of its atom's shortest bond.", "A label such as Sc1 counts that element's sites, in the structure's order.", "r²SCAN puts the magnetic metals Cr, Fe and Co too low in energy beside many of their compounds, so one that has been made can seem unstable, most of all where that element is among its competing phases.", "Plain r²SCAN's moments in the antiferromagnetic metals that we tested were about right where the measured ones are large, but 1 to 2 μB too high where those are about 2 μB or less. Plain r²SCAN also gives moments, small or large, to many metals that have no magnetic order."], "caution": "Some of these results are doubtful; see the notes after them.", "structure": {"cell": {"a": 13.753, "b": 20.562, "c": 3.459}, "sites": [["Sc", "2a", 0, 0, 0], ["Sc", "4g", 0.3046, 0, 0], ["Sc", "4i", 0, 0.1596, 0], ["Sc", "4i", 0, 0.368, 0], ["Sc", "8p", 0.2489, 0.3331, 0], ["Fe", "8q", 0.144, 0.4031, 0.5], ["In", "2c", 0.5, 0, 0.5], ["In", "8q", 0.1091, 0.2607, 0.5], ["In", "8q", 0.1463, 0.0733, 0.5]], "relaxed_in": "r²SCAN", "starting_structure": "a guess, made by putting other elements into a known structure and scaling its cell"}, "values": {"magnetic_order": "antiferromagnetic", "kind_of_order_is_decided_in_this_method": false, "net_moment_μB_per_formula_unit": 0.0, "site_moments_μB": {"Sc1": [0.09, -0.09], "Sc2": [0.29, -0.29], "Sc3": [0.13, -0.13], "Sc4": [0.29, -0.29], "Sc5": [0.28, -0.28], "Fe": [2.2, -2.2]}, "list_of_orders": [{"order": "the ground state's order (spins opposed in none of the Fe–Fe pairs at 3.46 Å, none at 3.96 Å, none at 3.98 Å, none at 6.92 Å and all at 6.94 Å)", "energy_meV_per_magnetic_atom": -2.6}, {"order": "parallel spins", "energy_meV_per_magnetic_atom": 0}, {"order": "spins opposed in none of the Fe–Fe pairs at 3.46 Å, all at 3.96 Å, none at 3.98 Å, none at 6.92 Å and all at 6.94 Å", "energy_meV_per_magnetic_atom": 57}, {"order": "spins opposed in none of the Fe–Fe pairs at 3.46 Å, all at 3.96 Å, none at 3.98 Å, none at 6.92 Å and none at 6.94 Å", "energy_meV_per_magnetic_atom": 58}, {"order": "spins opposed in all of the Fe–Fe pairs at 3.46 Å, none at 3.96 Å, none at 3.98 Å, none at 6.92 Å and all at 6.94 Å", "energy_meV_per_magnetic_atom": 147}]}, "ground_state": {"method": "r²SCAN", "program": "dft", "energy_above_hull_meV_per_atom": 56}, "notes_on_the_results": {"notes": ["By their coarse meshes of k-points, the list's energies can be several meV off.", "The magnetic order is undecided, since the lowest states are too close to rank with confidence. One of them has a net moment of 3.2 μB per formula unit, and the values are for another. Spins are parallel out to 6.92 Å, and opposed in all of the Fe–Fe pairs at 6.94 Å and in all at 7.75 Å. The spins form (010) layers 4.0 to 6.3 Å apart, two up and two down.", "This is the lowest state found from 24 collinear starts. The list's distances and energies, per Fe, are from rougher runs with fewer k-points, on the structure relaxed from parallel spins. With the full k-points, and relaxed only where that promised a gain, this state lies 3.2 meV per Fe below parallel spins. Relaxing this order promised next to no gain, so its structure is the one to which the parallel start relaxed. The list leaves out further states, from +62 up."]}}